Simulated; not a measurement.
{"formula": "YSc2AlS6", "space_group": "R3", "property": "electric field gradients and quadrupole couplings", "method": {"name": "r²SCAN", "program": "dft", "known_error": "In our tests on 74 crystals, 83 quadrupole couplings of various elements lay typically 10% from the measured ones, and within 25% four times in five, though small ones can be far off."}, "notes": ["The gradients are for atoms at rest. Vzz is the tensor's principal value of largest size. A coupling is the size of eQVzz/h, for the isotope's tabulated quadrupole moment Q (Stone, IAEA, INDC(NDS)-0833, 2021). A site's number counts its element's sites in the structure's order.", "The remaining notes are on the crystal's structure and ground state.", "The gap in r²SCAN is typically 20 to 30% too narrow, by our tests."], "caution": "Some of these results are doubtful; see the notes after them.", "values": {"sites": {"Y": {"Vzz_1e21_V_per_m2": 1.17, "asymmetry": 0.0}, "Sc1": {"Vzz_1e21_V_per_m2": 0.63, "asymmetry": 0.0, "isotope": "45Sc", "quadrupole_coupling_size_MHz": 3.38, "highest_NQR_line_MHz": 0.724}, "Sc2": {"Vzz_1e21_V_per_m2": -0.124, "asymmetry": 0.0, "isotope": "45Sc", "quadrupole_coupling_size_MHz": 0.661, "highest_NQR_line_MHz": 0.142}, "Al": {"Vzz_1e21_V_per_m2": 0.013, "asymmetry": 0.0, "Vzz_axis": "along c", "isotope": "27Al", "quadrupole_coupling_size_MHz": 0.047, "highest_NQR_line_MHz": 0.014}, "S1": {"Vzz_1e21_V_per_m2": -4.82, "asymmetry": 0.98, "isotope": "33S", "quadrupole_coupling_size_MHz": 8.09, "highest_NQR_line_MHz": 4.65}, "S2": {"Vzz_1e21_V_per_m2": -3.85, "asymmetry": 0.49, "isotope": "33S", "quadrupole_coupling_size_MHz": 6.46, "highest_NQR_line_MHz": 3.36}}}, "structure": {"cell": {"a": 6.472, "c": 17.521}, "sites": [["Y", "3a", 0, 0, 0], ["Sc", "3a", 0, 0, 0.1977], ["Sc", "3a", 0, 0, 0.7024], ["Al", "3a", 0, 0, 0.5072], ["S", "9b", 0.0039, 0.3521, 0.7724], ["S", "9b", 0.0508, 0.6833, 0.2653]], "relaxed_in": "r²SCAN", "starting_structure": "a calculated one from the Alexandria database"}, "ground_state": {"method": "r²SCAN", "program": "dft", "energy_above_hull_meV_per_atom": 88, "magnetic_order": "none"}, "notes_on_the_results": {"notes": ["By Löwdin's projections, Al's p orbital along the axis of Vzz holds 0.56 electrons, and the two across it 0.56 each on average. These counts move charge from anions to cations, so they compare only between sites with like neighbours, and to about 0.03 electron. In our tests an imbalance of under 0.2 electron followed the gradient poorly.", "Where the asymmetry is near 1, Vzz's sign and axis say little."]}, "run_times": {"this_property": ["r²SCAN single point with electric field gradients (10 atoms, 6×6×6 k-mesh): 14 s on 4 vCPUs (AMD EPYC).", "r²SCAN single point (10 atoms, 6×6×6 k-mesh): 19 s on 4 vCPUs (AMD EPYC).", "Together these used 2.2 vCPU-minutes."]}}